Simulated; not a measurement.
{"material": "amorphous SiO₂/largely crystalline HfO₂ with an oxide layer of 50% Al and 50% Sn", "family": "dipole layers between amorphous silica and largely crystalline hafnia", "design": {"dopant": "Al", "codopant": "Sn", "share": 50}, "added_cations_1e14_per_cm2": {"Al": 3.63, "Sn": 3.63}, "method": "Learned potentials made this structure. NEP89 quenched the two films, and PET-MAD relaxed them, and then, with every mass set to 25 u, melted the middle of the stack at 5000 K, held it at 3200 K for 4.5 ps, cooled it to 1400 K in 9 ps and then to 100 K, and relaxed it. r²SCAN at 500 eV (PAW, Γ point, dipole correction) then relaxed it for up to 12 steps, towards 0.12 eV/Å. Atoms tagged 0 stayed where the potentials put them, and those tagged 2 moved as one body. The undoped stacks' and crystalline oxides' values were calculated beforehand in the DFT code, with the same PAW files. A threshold shift is the vacuum step of a blank, which is the same stack with a layer of HfO₂, less this stack's.", "check_against_measurements": "This method missed its check: for six elements, differences between mean shifts were 0.32 V off, where 0.25 was allowed and predicting no change gives 0.44. That supports a large change's direction, and not its size. The other quantities are unchecked. Measured with Al alone, in other stacks: +40 mV for each 10¹⁴/cm² (Suarez-Segovia et al., IEEE Electron Device Letters), and +0.12 V for 0.56 nm of its oxide (Zheng et al., IEEE Transactions on Electron Devices, 2022). No measured shift was compared for Sn.", "limits": "There is no silicon channel, gate metal or fixed charge, and the layer was put at the interface by hand. The potentials have no explicit long-range electrostatics. PET-MAD's energies favour large dipoles more than r²SCAN's do, so it probably exaggerates differences between layers. The slab's free faces can set its gap. The melt's height is fixed by an assumed volume for each oxide, which the added thickness mostly repeats.", "note": "This is one small glass. Its step scatters from glass to glass by 0.6 to 1.2 V, depending on the layer, so only the mean of many is a prediction. A state's shares are as the DFT code divides it among the atoms, and another division would give other shares.", "zero_of_the_shifts": "The blank only adds HfO₂ to HfO₂, which should shift nothing, yet its vacuum step lies 0.26 ± 0.05 V from that of the stack with no layer, for an unknown cause. So the zero of these shifts is unsure by about that much, and those from the blank were mostly more negative than the measured ones.", "threshold_shift_of_all_cells_V": {"mean": 0.034, "standard_error": 0.079, "cells": 118, "mean_from_the_stack_with_no_layer": 0.298}, "r2SCAN": {"vacuum_step_hafnia_less_silica_eV": -1.605, "slab_gap_eV": 1.871, "highest_filled_state_shares": {"O": 0.95, "Si": 0.0, "Hf": 0.05, "Sn": 0.0, "Al": 0.0}, "lowest_empty_state_shares": {"O": 0.54, "Si": 0.03, "Hf": 0.0, "Sn": 0.42, "Al": 0.02}, "threshold_shift_V": 0.183, "largest_force_left_eV_per_angstrom": 0.197, "dopants": {"Al": {"effective_coordination_number": 3.85, "oxygen_bond_angstrom": 1.762, "share_of_its_oxygens_on_Si": 0.4, "share_of_its_oxygens_on_Hf": 0.13}, "Sn": {"effective_coordination_number": 4.31, "oxygen_bond_angstrom": 1.981, "share_of_its_oxygens_on_Si": 0.38, "share_of_its_oxygens_on_Hf": 0.19}}, "Si_O_Si_bridges": 42, "oxygens_on_one_Si": 12, "O_O_bonds": 0}, "structure_from_the_learned_potentials": {"cell_angstrom": [10.5, 10.5, 29.0], "elements": "O O Si O O O O O O Si Si O Si Si Si O O O Si O O O Si O O O Si Si O O Si O O O Si O Si O O Si O O O O O Si O Si O Si Si O O Si Si Si O O O O O Si O O O O Si Si O O O O Hf Hf O Hf O O Hf O Hf O O Hf Hf O Hf O Hf O O O O O O Hf O O O O O Hf O Hf O O Hf Hf O O Hf O O O O O O O O O Hf O O O O Hf O O Hf Hf Hf O O Hf O Hf Hf O O O O O Hf O Sn Sn O O O O O Sn O O O O O Al Sn Al O O O Al Al O", "tags": "1000010001111101010001000001111010010001110111011001110010010001001010101112121211112221212222111111221111212121222121221211221211112222222211221111111111111111111111", "positions_angstrom": [[5.381, 4.349, 10.231], [2.27, 1.735, 8.429], [4.449, 5.534, 6.231], [8.019, 7.15, 5.239], [8.524, 3.012, 6.463], [0.475, 4.791, 10.571], [5.318, 6.712, 5.49], [0.569, 9.319, 8.679], [6.514, 10.289, 7.729], [2.784, 0.731, 9.696], [3.26, 7.136, 11.826], [5.748, 8.716, 9.709], [8.153, 3.298, 16.147], [8.342, 9.966, 12.663], [6.81, 8.898, 8.546], [8.153, 0.965, 13.174], [5.598, 1.404, 5.866], [8.329, 9.035, 9.177], [6.651, 0.181, 6.131], [6.735, 7.722, 7.437], [9.37, 0.597, 7.882], [0.626, 2.096, 13.201], [8.494, 4.187, 7.576], [1.124, 5.967, 8.354], [9.398, 8.479, 6.93], [2.342, 7.92, 7.208], [1.857, 1.486, 6.841], [9.69, 3.824, 10.238], [4.106, 1.031, 10.689], [3.918, 3.158, 12.119], [6.873, 1.256, 14.177], [7.057, 4.287, 8.276], [9.605, 7.079, 11.627], [2.818, 5.676, 6.137], [5.484, 4.293, 8.621], [1.19, 5.675, 18.222], [4.62, 2.615, 6.364], [8.17, 0.663, 5.694], [8.886, 5.684, 7.16], [6.063, 8.283, 11.216], [3.91, 5.681, 12.091], [7.982, 5.869, 13.255], [1.88, 10.378, 6.609], [4.554, 8.139, 11.847], [9.75, 2.375, 10.878], [1.659, 5.576, 9.832], [4.791, 5.529, 7.827], [4.023, 4.39, 11.109], [7.023, 9.42, 11.897], [1.972, 9.331, 7.843], [1.638, 6.504, 6.888], [8.475, 4.785, 10.83], [9.542, 2.527, 16.328], [8.247, 6.125, 11.701], [9.27, 1.555, 6.559], [6.573, 7.714, 5.817], [2.233, 6.96, 10.561], [0.367, 1.914, 6.282], [4.869, 4.063, 5.632], [5.679, 1.429, 13.07], [4.868, 2.918, 7.965], [9.285, 6.987, 6.277], [3.149, 9.836, 8.835], [6.919, 6.912, 11.164], [9.59, 3.572, 8.604], [6.321, 9.27, 5.344], [4.253, 1.559, 12.262], [9.541, 9.507, 8.186], [1.569, 0.649, 10.732], [3.066, 2.214, 6.044], [2.896, 4.527, 9.94], [0.346, 6.641, 5.886], [4.698, 4.304, 19.553], [8.156, 4.333, 19.551], [10.117, 0.434, 20.043], [3.054, 0.715, 22.224], [4.7, 2.778, 18.103], [8.303, 9.807, 21.745], [4.784, 9.407, 19.61], [6.552, 7.402, 23.759], [10.203, 1.632, 17.936], [7.124, 2.589, 15.073], [10.016, 5.603, 20.145], [6.397, 1.678, 18.525], [10.053, 5.963, 22.235], [3.049, 4.588, 23.709], [8.307, 3.298, 23.332], [9.611, 9.994, 16.282], [4.805, 8.55, 23.329], [6.545, 0.428, 20.133], [1.305, 7.079, 21.943], [4.802, 1.833, 21.938], [4.804, 7.081, 21.941], [3.051, 9.839, 23.692], [6.643, 8.484, 19.823], [8.386, 9.761, 19.647], [2.232, 7.595, 13.037], [3.029, 3.128, 19.961], [1.128, 8.177, 17.832], [8.371, 5.831, 18.189], [10.052, 7.401, 23.758], [3.054, 5.962, 22.235], [4.251, 5.239, 17.742], [1.218, 4.221, 19.601], [4.86, 7.848, 18.111], [8.247, 0.771, 18.253], [6.552, 5.965, 22.232], [3.056, 1.662, 18.507], [10.057, 2.148, 23.752], [6.494, 3.14, 19.947], [8.304, 8.552, 23.33], [4.796, 0.298, 18.181], [8.308, 4.557, 21.752], [1.308, 1.832, 21.933], [1.299, 9.804, 21.745], [6.887, 10.483, 15.192], [6.556, 9.844, 23.701], [3.104, 3.526, 15.362], [4.809, 9.805, 21.746], [10.058, 4.591, 23.71], [1.282, 9.476, 19.714], [3.053, 2.145, 23.759], [6.403, 5.728, 19.841], [3.197, 0.944, 13.3], [4.799, 4.555, 21.753], [4.803, 3.298, 23.334], [5.332, 5.359, 15.065], [6.554, 4.591, 23.703], [2.984, 6.851, 18.185], [6.784, 7.203, 18.304], [10.056, 6.952, 18.583], [1.42, 2.805, 18.126], [8.302, 7.082, 21.941], [10.055, 0.713, 22.226], [6.553, 2.151, 23.755], [1.304, 8.548, 23.33], [6.553, 0.716, 22.227], [3.056, 7.399, 23.761], [10.053, 9.842, 23.7], [8.305, 1.832, 21.939], [10.117, 8.342, 20.03], [3.094, 5.705, 20.004], [1.306, 3.297, 23.331], [1.304, 4.553, 21.75], [10.469, 8.143, 13.0], [1.054, 9.698, 16.275], [8.487, 8.366, 18.143], [1.463, 1.16, 15.991], [7.267, 7.691, 16.047], [8.423, 4.817, 15.724], [3.031, 0.398, 20.108], [2.099, 2.149, 14.436], [7.456, 3.305, 17.65], [9.808, 3.163, 19.326], [1.339, 0.222, 18.138], [8.639, 8.854, 13.862], [9.913, 9.978, 12.05], [8.123, 9.276, 15.601], [7.107, 6.017, 14.965], [0.301, 1.285, 11.716], [2.983, 8.362, 19.679], [2.862, 6.395, 15.979], [0.524, 7.884, 14.856], [2.327, 7.603, 14.87], [3.908, 4.939, 15.956], [2.773, 9.102, 15.592]]}, "structure_after_r2SCAN": {"cell_angstrom": [10.5, 10.5, 29.0], "elements": "O O Si O O O O O O Si Si O Si Si Si O O O Si O O O Si O O O Si Si O O Si O O O Si O Si O O Si O O O O O Si O Si O Si Si O O Si Si Si O O O O O Si O O O O Si Si O O O O Hf Hf O Hf O O Hf O Hf O O Hf Hf O Hf O Hf O O O O O O Hf O O O O O Hf O Hf O O Hf Hf O O Hf O O O O O O O O O Hf O O O O Hf O O Hf Hf Hf O O Hf O Hf Hf O O O O O Hf O Sn Sn O O O O O Sn O O O O O Al Sn Al O O O Al Al O", "tags": "1000010001111101010001000001111010010001110111011001110010010001001010101112121211112221212222111111221111212121222121221211221211112222222211221111111111111111111111", "positions_angstrom": [[5.329, 4.318, 10.233], [2.27, 1.735, 8.429], [4.449, 5.534, 6.231], [8.019, 7.15, 5.239], [8.524, 3.012, 6.463], [0.42, 4.81, 10.586], [5.318, 6.712, 5.49], [0.569, 9.319, 8.679], [6.514, 10.289, 7.729], [2.721, 0.715, 9.659], [3.18, 7.114, 11.867], [5.694, 8.628, 9.638], [7.496, 3.021, 16.105], [8.179, 10.03, 12.472], [6.81, 8.898, 8.546], [8.02, 1.004, 13.058], [5.598, 1.404, 5.866], [8.324, 9.041, 9.182], [6.651, 0.181, 6.131], [6.735, 7.722, 7.437], [9.37, 0.597, 7.882], [0.451, 1.482, 13.375], [8.494, 4.187, 7.576], [1.124, 5.967, 8.354], [9.398, 8.479, 6.93], [2.342, 7.92, 7.208], [1.857, 1.486, 6.841], [9.664, 3.821, 10.234], [4.029, 1.056, 10.578], [3.687, 3.136, 12.044], [6.617, 1.213, 13.92], [7.057, 4.287, 8.276], [9.439, 6.935, 11.621], [2.818, 5.676, 6.137], [5.484, 4.293, 8.621], [0.206, 5.305, 18.056], [4.62, 2.615, 6.364], [8.17, 0.663, 5.694], [8.886, 5.684, 7.16], [5.942, 8.251, 11.171], [3.866, 5.664, 12.079], [7.768, 5.514, 13.188], [1.88, 10.378, 6.609], [4.443, 8.143, 11.812], [9.785, 2.411, 10.951], [1.601, 5.595, 9.843], [4.791, 5.529, 7.827], [3.948, 4.384, 11.076], [6.855, 9.472, 11.751], [1.972, 9.331, 7.843], [1.638, 6.504, 6.888], [8.381, 4.722, 10.739], [8.749, 2.059, 16.292], [8.08, 5.991, 11.69], [9.27, 1.555, 6.559], [6.573, 7.714, 5.817], [2.128, 6.967, 10.616], [0.367, 1.914, 6.282], [4.869, 4.063, 5.632], [5.604, 1.434, 12.687], [4.868, 2.918, 7.965], [9.285, 6.987, 6.277], [3.149, 9.836, 8.835], [6.79, 6.876, 11.22], [9.59, 3.572, 8.604], [6.321, 9.27, 5.344], [4.104, 1.555, 12.128], [9.541, 9.507, 8.186], [1.513, 0.607, 10.706], [3.066, 2.214, 6.044], [2.849, 4.568, 9.898], [0.346, 6.641, 5.886], [3.7, 3.864, 19.468], [7.179, 3.919, 19.455], [9.059, -0.007, 19.912], [2.011, 0.285, 22.091], [3.734, 2.439, 17.936], [7.261, 9.376, 21.612], [3.752, 9.075, 19.485], [5.51, 6.971, 23.625], [9.156, 1.181, 18.0], [6.573, 2.541, 14.839], [9.001, 5.219, 19.978], [5.418, 1.292, 18.361], [9.01, 5.532, 22.102], [2.007, 4.158, 23.576], [7.264, 2.868, 23.198], [9.053, 9.799, 16.229], [3.762, 8.119, 23.196], [5.51, 0.025, 19.981], [0.262, 6.648, 21.81], [3.759, 1.403, 21.805], [3.761, 6.65, 21.807], [2.009, 9.409, 23.559], [5.561, 8.047, 19.833], [7.302, 9.283, 19.512], [2.174, 7.532, 13.097], [2.027, 2.743, 19.777], [0.151, 7.804, 17.703], [7.283, 5.41, 18.106], [9.009, 6.97, 23.625], [2.011, 5.532, 22.102], [3.631, 5.025, 17.752], [0.238, 3.842, 19.443], [3.86, 7.573, 18.021], [7.21, 0.281, 18.09], [5.51, 5.535, 22.099], [2.081, 1.277, 18.263], [9.015, 1.718, 23.618], [5.509, 2.73, 19.79], [7.261, 8.122, 23.197], [3.837, -0.05, 18.038], [7.266, 4.127, 21.619], [0.265, 1.402, 21.8], [0.256, 9.374, 21.612], [6.516, 10.387, 14.833], [5.513, 9.414, 23.568], [2.871, 3.331, 15.186], [3.766, 9.375, 21.613], [9.016, 4.16, 23.576], [0.266, 9.06, 19.586], [2.011, 1.715, 23.625], [5.414, 5.306, 19.888], [3.185, 0.824, 13.23], [3.756, 4.124, 21.619], [3.76, 2.868, 23.2], [4.999, 5.395, 15.35], [5.511, 4.161, 23.57], [2.014, 6.499, 18.068], [5.629, 6.692, 18.39], [9.005, 6.553, 18.397], [0.371, 2.404, 18.013], [7.259, 6.651, 21.808], [9.013, 0.283, 22.092], [5.511, 1.721, 23.621], [0.261, 8.118, 23.196], [5.511, 0.285, 22.093], [2.013, 6.968, 23.628], [9.01, 9.412, 23.567], [7.262, 1.402, 21.805], [9.084, 7.932, 19.84], [2.076, 5.294, 19.839], [0.264, 2.867, 23.198], [0.261, 4.123, 21.617], [10.258, 8.187, 12.815], [0.478, 9.412, 16.25], [7.322, 7.874, 18.064], [1.564, 0.764, 16.119], [7.043, 7.573, 15.506], [7.977, 4.527, 15.791], [2.024, -0.002, 19.942], [1.996, 1.78, 14.487], [6.615, 2.896, 17.505], [8.81, 2.74, 19.329], [0.344, -0.112, 18.051], [8.496, 8.909, 13.631], [9.723, 9.966, 11.786], [7.701, 9.163, 15.276], [6.815, 5.783, 14.857], [0.209, 1.156, 11.684], [1.961, 7.957, 19.567], [2.226, 5.997, 15.883], [0.219, 7.85, 14.664], [1.966, 7.374, 14.884], [3.497, 4.743, 15.947], [2.25, 8.632, 16.027]]}, "run_times": ["melt and quench of 2 cells with the learned potential PET-MAD, 64 runs (166 atoms): 2,218 to 4,771 s each on 4 vCPUs (AMD EPYC, Intel Xeon).", "r²SCAN relaxation, 128 runs (166 atoms): 93 to 1,556 s each on 16 vCPUs (AMD EPYC, Intel Xeon).", "HSE06 single point, 4 runs (166 atoms): 420 to 564 s each on 16 vCPUs (AMD EPYC)."]}